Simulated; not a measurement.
{"formula": "Ca2NiRh2", "space_group": "Immm", "property": "Bader charges", "method": {"name": "r²SCAN, with Bader's analysis of the density", "program": "our DFT code", "known_error": "In our tests on over 100 crystals, our DFT code's and VASP's mean charges of an element differed by 0.01 e in the median, and by about 0.3 e at most, in perchlorates, where our DFT code's match a calculation with all the electrons."}, "notes": ["A Bader charge is not an oxidation state: in a salt it's usually smaller, and in an alloy it also counts how the atoms share the space.", "Our own script averages the atoms' charges, and gives any maximum of the density on a bond between two like atoms of a non-metal or metalloid to those atoms.", "Electrons between the atoms, as in an electride, count as an atom's unless the density has a maximum there."], "caution": "The crystal's structure or ground state is in some doubt; see the notes after the results.", "values": {"mean_charges_e": {"Ca": 1.33, "Ni": -0.45, "Rh": -1.1}, "mean_basin_volumes_Å3": {"Ca": 13.9, "Ni": 19.4, "Rh": 24.9}}, "structure": {"cell": {"a": 4.267, "b": 5.11, "c": 8.901}, "sites": [["Ca", "4i", 0, 0, 0.3023], ["Ni", "2b", 0, 0.5, 0.5], ["Rh", "4g", 0, 0.254, 0]], "relaxed_in": "r²SCAN", "starting_structure": "a calculated one from the Alexandria database"}, "ground_state": {"method": "r²SCAN", "program": "our DFT code", "energy_above_hull_meV_per_atom": 60, "magnetic_order": "antiferromagnetic", "kind_of_order_is_decided_in_this_method": false}, "notes_on_the_results": {"notes": ["The remaining notes are on the crystal's structure and ground state.", "The magnetic order is undecided, since the lowest states are too close to rank with confidence. DFT often gives a metal weak moments that the real one lacks, so this one's may not be real.", "The ground state leaves out spin–orbit coupling, which is strong on Rh, and can change or remove the moments, and with them the order and any gap."]}, "run_times": {"this_property": ["Our DFT code, r²SCAN single point with Bader charges (10 atoms, 480 k-points, spin-polarised): 68 s on 16 vCPUs (AMD EPYC)."]}}